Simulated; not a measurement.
{"formula": "SrCaMgSbAs", "space_group": "Cmc2_1", "property": "point defect", "of": {"defect": "Ca vacancy"}, "method": {"name": "r²SCAN+rVV10 supercell at one k-point, searched from several starting structures in PBEsol, corrected for its size, and set against HSE06's band edges", "program": "VASP 6.6.1, with our DFT code for the band edges and the permittivity, and pydefect 0.10.1 for the correction"}, "notes": ["Charges from +4 to −2 were calculated, in a supercell of 50 atoms whose images lie 11.7 Å apart. There, at one mean-value k-point, away from Γ, VASP relaxed 31 defect structures with PBEsol, and then, with r²SCAN+rVV10, the best at each charge that the defect held. A relaxation stops, often at its first step in the second functional, once it is predicted to gain under 4 meV more in the first or 8 meV in the second, and that gain is counted. One that runs out of steps may have up to 50 meV left. The size correction (after Kumagai and Oba) uses a static permittivity of 13.5 to 15.1 by axis.", "The remaining notes are on the crystal's structure and ground state.", "The gap in r²SCAN+rVV10 is typically 20 to 30% too narrow, by our tests.", "With spin–orbit coupling a gap in r²SCAN+rVV10 is usually too narrow, so it needn't be nearer the real one than the gap without."], "caution": "Some of these results are doubtful; see the notes after them.", "structure": {"cell": {"a": 4.494, "b": 17.094, "c": 7.605}, "sites": [["Sr", "4a", 0, 0.2106, 0], ["Ca", "4a", 0, 0.0344, 0.3557], ["Mg", "4a", 0, 0.4036, 0.1879], ["Sb", "4a", 0, 0.4348, 0.5639], ["As", "4a", 0, 0.1676, 0.5975]], "relaxed_in": "r²SCAN+rVV10", "starting_structure": "a calculated one from the Open Quantum Materials Database"}, "values": {"host_band_gap_eV": 1.56, "stable_charges": [2, -1, -2], "further_charges_may_be_stable": true, "transition_levels": [{"charges": "+2/-1", "above_valence_band_eV": 0.12, "below_conduction_band_eV": 1.44}, {"charges": "-1/-2", "above_valence_band_eV": 0.21, "below_conduction_band_eV": 1.35, "kind": "shallow acceptor"}], "formation_energy_with_fermi_level_at_valence_band_top_eV": {"+3": 3.57, "+2": 3.22, "+1": 3.77, "-1": 3.6, "-2": 3.81}, "formation_energy_with_fermi_level_in_mid_gap_eV": 2.25, "growth_for_these_energies": {"favours_the_defect": "most", "chemical_potentials_from_elements_at_0_K_eV": {"Ca": -1.37}, "in_equilibrium_with": ["solid SrMg₂As₂ from the Materials Project", "solid Sr₂Ca₃Sb₄ (structure by analogy)"]}, "opposite_growth": {"chemical_potentials_from_elements_at_0_K_eV": {"Ca": -0.83}, "in_equilibrium_with": ["solid SrMg₂As₂ from the Materials Project", "solid SrCaMgAs₂ (structure by analogy)", "solid Sr₂MgSb₂ from OQMD", "solid Ca₅Sb₂As (structure by analogy)"], "adds_to_formation_energy_eV": 0.53}, "capture_of_a_carrier": {"charge_before": 2, "captures": "electron", "zero_phonon_line_eV": 1.01, "relaxation_energy_eV": 0.46, "mean_phonon_energy_meV": 15, "huang_rhys_factor": 31.2, "classical_barrier_to_nonradiative_capture_eV": 0.17, "emission_peak_if_radiative_eV": 0.55, "emission_width_at_300_K_eV": 0.37}}, "ground_state": {"method": "r²SCAN+rVV10", "program": "our DFT code", "energy_above_hull_meV_per_atom": 0, "magnetic_order": "none"}, "notes_on_the_results": {"notes": ["Aligned by the mean electrostatic potential, HSE06's valence-band top lies 0.20 eV below r²SCAN+rVV10's, and its conduction-band bottom 0.08 eV above r²SCAN+rVV10's, whose gap is 1.29 eV with the supercell's settings. These values leave out spin–orbit coupling, which narrows the ground state's gap by 0.14 eV. Unless it is said below, a deep level stays put while those edges move, so its depth changes by that edge's shift.", "The level (+2/−1) takes more than one electron at once (negative U), and there the charge +1 lies 0.43 eV higher and 0 lies 0.07 eV higher by a hydrogen-like estimate. The level (−1/−2) is shallow: no deeper state of its hole was found by a search that began in PBEsol, and a hydrogen-like model with a calculated band mass of 0.78 free-electron masses binds it by roughly 0.21 eV.", "At a charge of −2, its nearest As (at first 2.93 Å away) moves about 0.15 Å outwards, its 4 nearest Sb (at first 3.20 to 3.23 Å away) move about 0.05 Å outwards, and its 4 nearest Mg (at first 3.42 to 3.54 Å away) move about 0.2 Å inwards. At a charge of +2, one Sb atom nearby moves 2.7 Å, into the empty site, and then has 1 As at 2.74 Å, 2 Mg at 3.11 to 3.33 Å and 2 Sb at 3.21 to 3.26 Å.", "At a charge of 0 it or the atoms near it can rearrange, but the best such structure that was found misses being stable by 0.42 eV where it comes nearest: its nearest As (at first 2.93 Å away) moves about 0.55 Å inwards, its 4 nearest Sb (at first 3.20 to 3.23 Å away) move by up to 0.1 Å outwards and 0.6 Å inwards, and its 4 nearest Mg (at first 3.42 to 3.54 Å away) move by up to 0.4 Å outwards and 0.2 Å inwards.", "At a charge of +2 the defect can capture an electron from the conduction-band bottom, which frees 1.01 eV. The atoms then move, by 5.9 amu^½ Å in mass-weighted distance, and give 0.46 eV to phonons, so the emission peaks at 0.55 eV. Of that relaxation, 0.11 eV is the correction for the cell's size, mostly for the ions' polarisation beyond it. The motion and its forces are only those within the cell. By the forces that set off that motion, the phonons' mean energy is 15 meV, and so the Huang–Rhys factor is 31. That makes the band 0.19 eV wide at half its height in the cold, and 0.37 eV at 300 K. The two states' parabolas cross 0.17 eV up, which is the classical barrier to capture without light. Any error in HSE06's gap passes into these energies. This capture is at the level (+2/+1), 0.55 eV above the valence-band top and 1.01 eV below the conduction-band bottom. That isn't among the levels above, since the state at a charge of +1 misses being stable by 0.43 eV where it comes nearest. In that state, with one unpaired electron and 66% of the atoms' spin on one As and one Sb, one Sb atom nearby moves 2.3 Å towards the site, and then has 4 Mg at 2.98 to 3.75 Å, 1 As at 3.16 Å, 2 Sb at 3.24 to 3.29 Å, 2 Ca at 3.51 to 3.96 Å and 1 Sr at 3.91 Å. Stiff modes rule the phonons' mean energy, so the Huang–Rhys factor is a lower bound. In our tests in GaN, this method's emission peaks were 0.15 to 0.9 eV too low.", "At a charge of 0 or above, the vacancy's holes can bond the anions around it in many ways. So further starting structures brought those anions together, or moved one towards the empty site. The most promising new structures, if any, were also relaxed in r²SCAN+rVV10, and count where it finds them clearly lower. A still lower one isn't ruled out. That near the valence-band top, and at so high a charge, (+2/−1) may not lie in the gap at all, given the error of the correction for the cell's size.", "These numbers aren't settled, and are only for information. With the Fermi level at the valence-band top, the formation energy came out at 4.08 eV at a charge of +4.", "At a charge of +3, where it isn't stable, the last carriers may be the band's own, which only so small a cell holds near the defect. At a charge of +2 it has in effect become Sb on Ca's site beside a vacancy of Sb. No barrier to that change was calculated, so a plain vacancy may persist, with other levels. Only the nearest neighbours are listed, so longer bonds may be left out."], "on_the_method": {"known_error": "This sort of defect wasn't checked systematically, but donors' levels deeper than 0.1 eV were 0.4 eV from measured ones on average, and anion vacancies' 0.6 eV; formation energies were 0.5 eV off for Schottky and Frenkel pairs, nearly all in halides, and a like calculation of neutral oxygen vacancies was 0.8 eV off."}}, "run_times": {"this_property": ["Our DFT code, r²SCAN single point, 2 runs (10 atoms): 16 s (45 k-points) and 40 s (160 k-points) on 4 vCPUs (Intel Xeon).", "Our DFT code, r²SCAN single point with band energies, 2 runs (10 atoms, 45 k-points): 20 s (bands at 8 k-points) and 54 s (bands at 62 k-points) on 4 vCPUs (Intel Xeon).", "Our DFT code, HSE06 single point with band energies (10 atoms, 48 k-points, bands at 1 k-point): 2.4 min on 16 vCPUs (Intel Xeon).", "Our DFT code, r²SCAN single point with band energies (10 atoms, 80 k-points, bands at 4 k-points): 21 s on 4 vCPUs (Intel Xeon).", "Our DFT code, r²SCAN DFPT Γ-point phonons, permittivity and Born charges with their ground state (10 atoms, 80 k-points, further k-points of its own for the field's response): 56 s on 16 vCPUs (AMD EPYC).", "pydefect, finite-size charge corrections, 32 runs: 2 to 4 s each on 4 vCPUs, summing to 79 s.", "Its runs, timed or not, include those on the perfect crystal, and any on an element, but not those behind its hull of competing phases."]}}